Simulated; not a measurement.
{"formula": "RbLiHfS3", "space_group": "Cmcm", "property": "point defect", "of": {"defect": "S vacancy", "site": ["S", "8f", 0, 0.3837, 0.5433]}, "method": {"name": "r²SCAN supercell at one k-point, searched from several starting structures in PBEsol, corrected for its size, and set against HSE06's band edges", "program": "VASP 6.6.1, with our DFT code for the band edges and the permittivity, and pydefect 0.10.1 for the correction", "known_error": "Seven anion vacancies' levels were 0.6 eV from measured ones on average; formation energies were 0.5 eV off for Schottky and Frenkel pairs, nearly all in halides, and a like calculation of neutral oxygen vacancies was 0.8 eV off."}, "notes": ["The remaining notes are on the crystal's structure and ground state.", "The gap in r²SCAN is typically 20 to 30% too narrow, by our tests."], "caution": "Some of these results are doubtful; see the notes after them.", "structure": {"cell": {"a": 3.789, "b": 14.504, "c": 9.967}, "sites": [["Rb", "4c", 0, 0.2624, 0.25], ["Li", "4c", 0, 0.5432, 0.25], ["Hf", "4a", 0, 0, 0], ["S", "4c", 0, 0.9517, 0.25], ["S", "8f", 0, 0.3837, 0.5433]], "relaxed_in": "r²SCAN", "starting_structure": "a calculated one, made by putting other elements into a structure from the Materials Project or the Crystallography Open Database and relaxing it with the learned potential PET-OMat"}, "values": {"host_band_gap_eV": 2.51, "stable_charges": [2, 1], "further_charges_may_be_stable": true, "transition_levels": [{"charges": "+2/+1", "above_valence_band_eV": null, "below_conduction_band_eV": null}], "formation_energy_with_fermi_level_at_valence_band_top_eV": {"+2": -2.49, "+1": null}, "formation_energy_with_fermi_level_in_mid_gap_eV": 0.02, "growth_for_these_energies": {"favours_the_defect": "most", "chemical_potentials_from_elements_at_0_K_eV": {"S": -2.45}, "in_equilibrium_with": ["the phases into which the crystal would decompose, in its place", "solid Li₂HfS₃ from Alexandria", "solid Rb₂HfS₃ from Alexandria", "solid Li₂S from the Materials Project", "solid RbHf₂S₄ (structure by analogy)"]}, "opposite_growth": {"chemical_potentials_from_elements_at_0_K_eV": {"S": -0.16}, "in_equilibrium_with": ["the phases into which the crystal would decompose, in its place", "solid Rb₂HfS₃ from Alexandria", "solid Rb₂HfS₄ from the Materials Project"], "adds_to_formation_energy_eV": 2.28}, "unpaired_electrons": {"+2": 0, "+1": 1}}, "ground_state": {"method": "r²SCAN", "program": "our DFT code", "energy_above_hull_meV_per_atom": 6, "magnetic_order": "none"}, "notes_on_the_results": {"notes": ["Charges from +2 to 0 were calculated, in a supercell of 60 atoms whose images lie 10.0 Å apart. There, at one mean-value k-point, away from Γ, VASP relaxed six defect structures with PBEsol, and then, with r²SCAN, the best at each charge that the defect held. A relaxation stops, often at its first step in the second functional, once it is predicted to gain under 4 meV more in the first or 8 meV in the second, and that gain is counted. One that runs out of steps may have up to 50 meV left. The size correction (after Kumagai and Oba) uses a static permittivity of 7 to 42 by axis. Of two sites it is on the one that is lowest at a charge of +2, by 0.62 eV in PBEsol. Its other charges were started only there, and on another site its levels may differ.", "Aligned by the mean electrostatic potential, HSE06's valence-band top lies 0.34 eV below r²SCAN's, and its conduction-band bottom 0.21 eV above r²SCAN's, whose gap is 1.96 eV with the supercell's settings. These values leave out spin–orbit coupling, which narrows the ground state's gap by 0.02 eV. Unless it is said below, a deep level stays put while those edges move, so its depth changes by that edge's shift.", "It isn't known whether the defect can turn negative.", "At a charge of +2, its nearest Li (at first 2.32 Å away) moves about 0.1 Å outwards, and its 2 nearest Hf (at first 2.57 Å away) move about 0.45 Å outwards. At a charge of +1 the defect has the localised electron. 28% of its orbital is on one Hf, with 53% in all on three more Hf, up to 7.2 Å away. The first Hf's 6 bonds to S, of 2.47 to 2.70 Å, change by between −0.03 and +0.04 Å.", "These energies put the crystal 6 meV per atom above its competing phases of other formulas, which is within the functional's error, so it is taken as level with them, which narrows the chemical potentials' range or fixes them.", "The following capture's numbers are only for information, and aren't settled, since the energy of one of its two charges isn't. At a charge of +1 the defect can capture a hole from the valence-band top, which frees 1.99 eV. The atoms then move, by 1.8 amu^½ Å in mass-weighted distance, and give 0.29 eV to phonons, so the emission peaks at 1.70 eV. Of that relaxation, 0.21 eV is the correction for the cell's size, mostly for the ions' polarisation beyond it. The motion and its forces are only those within the cell. By the forces that set off that motion, the phonons' mean energy is 31 meV, and so the Huang–Rhys factor is 9.4. That makes the band 0.22 eV wide at half its height in the cold, and 0.31 eV at 300 K. The two states' parabolas cross 2.5 eV up, which is the classical barrier to capture without light. Any error in HSE06's gap passes into these energies.", "At a charge of +1 the electron is loosely trapped. In our tests such ones came out up to 1.1 eV deeper than in HSE06, so that charge's energy and levels aren't settled. Whether a charge more negative than +1 is stable isn't known, since that turns on an energy that this method can't give.", "These numbers aren't settled, and are only for information. With the Fermi level at the valence-band top, the formation energy came out at −0.49 eV at a charge of +1 and 2.00 eV or less at 0. A bound isn't a run's energy, but that of the next charge with a weakly bound carrier added. A localised carrier's energy is from an orbital of the distorted cell without it, and moves with its band edge from r²SCAN to HSE06. Counted from the valence-band top, the runs put the level (+2/+1) at 1.99 eV.", "With the Fermi level less than 1.24 eV above the valence-band top its energy is below zero, so it would form until it had pushed the Fermi level back.", "HSE06 often makes so wide a gap too narrow, by a few tenths of an eV or, in the widest, by over 2 eV, so levels may lie further from one edge or both than is given, and one just inside the true gap may be missed. The edges' error also passes into the formation energies of charged states, and of those with a shallow or localised carrier.", "Another form of this crystal is 2 meV per atom lower, so this one may be unstable to a distortion that this supercell can't hold."]}, "run_times": {"this_property": ["Our DFT code, r²SCAN single point (12 atoms, 48 k-points): 9 s on 4 vCPUs (AMD EPYC).", "Our DFT code, HSE06 single point with band energies (12 atoms, 48 k-points, bands at 3 k-points): 77 s on 16 vCPUs (AMD EPYC).", "Our DFT code, r²SCAN single point with band energies (12 atoms, 80 k-points, bands at 4 k-points): 11 s on 4 vCPUs (AMD EPYC).", "Our DFT code, r²SCAN DFPT Γ-point phonons, permittivity and Born charges with their ground state (12 atoms, 81 k-points, 375-point k-mesh for the density and further k-points of its own for the field's response): 87 s on 16 vCPUs (AMD EPYC).", "pydefect, finite-size charge corrections, 8 runs: 2 to 5 s each on 4 vCPUs, summing to 24 s.", "Its runs, timed or not, include those on the perfect crystal, and any on an element, but not those behind its hull of competing phases."]}}